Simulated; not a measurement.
{"formula": "Pd4GeSe8", "space_group": "R-3m", "property": "electric field gradients and quadrupole couplings", "method": {"name": "r²SCAN", "program": "dft", "known_error": "In our tests on 74 crystals, 83 quadrupole couplings of various elements lay typically 10% from the measured ones, and within 25% four times in five, though small ones can be far off."}, "notes": ["The gradients are for atoms at rest. Vzz is the tensor's principal value of largest size. A coupling is the size of eQVzz/h, for the isotope's tabulated quadrupole moment Q (Stone, IAEA, INDC(NDS)-0833, 2021). A site's number counts its element's sites in the structure's order."], "caution": "Some of these results are doubtful; see the notes after them.", "values": {"sites": {"Pd1": {"Vzz_1e21_V_per_m2": null}, "Pd2": {"Vzz_1e21_V_per_m2": null}, "Ge": {"Vzz_1e21_V_per_m2": -3.52, "asymmetry": 0.0, "Vzz_axis": "along c", "isotope": "73Ge", "quadrupole_coupling_size_MHz": 16.7, "highest_NQR_line_MHz": 2.78}, "Se1": {"Vzz_1e21_V_per_m2": -4.57, "asymmetry": 0.0}, "Se2": {"Vzz_1e21_V_per_m2": 3.24, "asymmetry": 0.75}}}, "structure": {"cell": {"a": 7.472, "c": 17.909}, "sites": [["Pd", "3a", 0, 0, 0], ["Pd", "9e", 0.5, 0, 0], ["Ge", "3b", 0, 0, 0.5], ["Se", "6c", 0, 0, 0.2591], ["Se", "18h", 0.1618, 0.8382, 0.5907]], "relaxed_in": "r²SCAN", "starting_structure": "a calculated one from the Alexandria database"}, "ground_state": {"method": "r²SCAN", "program": "dft", "energy_above_hull_meV_per_atom": 88, "magnetic_order": "none"}, "notes_on_the_results": {"notes": ["In 10²¹ V/m², Vzz comes out as −0.37 (asymmetry 0.00) at Pd1 and +1.96 (asymmetry 0.84) at Pd2. That isn't given as a value, since it's what is left of large parts that cancel, on which our codes have disagreed.", "At Ge, a coarser mesh of k-points changes the gradient by 5%.", "By Löwdin's projections, Ge's p orbital along the axis of Vzz holds 0.74 electrons, and the two across it 0.70 each on average. These counts move charge from anions to cations, so they compare only between sites with like neighbours, and to about 0.03 electron. In our tests an imbalance of under 0.2 electron followed the gradient poorly.", "At Se1 and Se2, a coarser mesh of k-points may change the gradient by up to a quarter, or by 0.04 × 10²¹ V/m² where it is small.", "Where the asymmetry is near 1, Vzz's sign and axis say little."]}, "run_times": {"this_property": ["r²SCAN single point with electric field gradients (13 atoms, 9×9×9 k-mesh): 14 s on 16 vCPUs (Intel Xeon).", "r²SCAN single point with electric field gradients (13 atoms, 7×7×7 k-mesh): 38 s on 4 vCPUs (Intel Xeon).", "r²SCAN single point (13 atoms, 7×7×7 k-mesh): 69 s on 4 vCPUs (Intel Xeon).", "Together these used 11 vCPU-minutes."]}}